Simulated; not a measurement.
{"formula": "PdSe4S2Br2", "space_group": "P-1", "property": "band gap", "method": {"name": "HSE06, without phonons or spin–orbit coupling, but for the values that name the coupling", "program": "dft", "known_error": "In our tests on nine compounds of Pd, Pt or Ir without moments, none an oxide, fluoride or chloride, HSE06 missed the measured gap by 0.3 eV on average, either way."}, "notes": ["Coordinates of k are in the reciprocal axes of the conventional cell."], "caution": "The crystal's structure or ground state is in some doubt; see the notes after the results.", "values": {"band_gap_eV": 1.77, "gap_type": "direct", "valence_top_at": "zone-boundary point k = (0.5, 0.5, 0.5)", "conduction_bottom_at": "zone-boundary point k = (0.5, 0.5, 0.5)", "least_direct_gap_eV": 1.77, "band_gap_with_spin_orbit_eV": 1.76}, "structure": {"cell": {"a": 4.294, "b": 7.616, "c": 8.101, "alpha": 64.29, "beta": 83.46, "gamma": 83.99}, "sites": [["Pd", "1a", 0, 0, 0], ["Se", "2i", 0.1492, 0.2321, 0.4816], ["Se", "2i", 0.1811, 0.7316, 0.2736], ["S", "2i", 0.0448, 0.5115, 0.7482], ["Br", "2i", 0.3946, 0.8591, 0.8392]], "relaxed_in": "r²SCAN+rVV10", "starting_structure": "a calculated one, made by putting other elements into a structure from the Materials Project or the Crystallography Open Database and relaxing it with the learned potential PET-OMat"}, "ground_state": {"method": "r²SCAN+rVV10", "program": "dft", "energy_above_hull_meV_per_atom": 28, "band_gap_eV": 1.07, "magnetic_order": "none"}, "notes_on_the_results": {"notes": ["The gap with spin–orbit coupling is HSE06's, less the 0.01 eV that the coupling takes from the gap in r²SCAN on this structure.", "The remaining notes are on the crystal's structure and ground state.", "The crystal's relaxation moved far from the starting structure."]}, "run_times": {"this_property": ["HSE06 single point with band energies (9 atoms, 72 k-points, bands at 5 k-points): 57 s on 16 vCPUs (Intel Xeon).", "r²SCAN single point (9 atoms, 48 k-points): 13 s on 4 vCPUs (Intel Xeon).", "r²SCAN single point (9 atoms, 180 k-points): 9 s on 16 vCPUs (AMD EPYC).", "r²SCAN single point with band energies (9 atoms, 48 k-points, bands at 171 k-points): 10 s on 16 vCPUs (Intel Xeon).", "r²SCAN single point with band energies (9 atoms, 48 k-points, bands at 38 k-points): 17 s on 4 vCPUs (Intel Xeon).", "r²SCAN+SOC single point with band energies (9 atoms, 48 k-points, with a search for the band edges over many further k-points): 29 s on 16 vCPUs (Intel Xeon).", "Together these used 30 vCPU-minutes.", "Of these, the runs added for a study of the band edges with spin–orbit coupling (methods run: r²SCAN, r²SCAN+SOC) used 15 vCPU-minutes.", "A calculation may also rest on runs that weren't added for it."]}}